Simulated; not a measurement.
{"formula": "IrS2", "space_group": "Pnma", "property": "relaxed structure and ground state", "method": {"name": "vdW-DF3-opt2", "program": "VASP 6.6.1", "in_general": "The crystal is relaxed with density functional theory in VASP, a plane-wave PAW code, using vdW-DF3-opt2, a nonlocal van der Waals functional, with spin. DFT starts from a learned potential's guess (PET-MAD or PET-OMat) where that lies near the starting structure, and from the starting structure too where the guess goes far. A few collinear magnetic orders are tried wherever a moment survives, and the relaxation keeps the starting symmetry unless such an order lowers it. All this is at 0 K, for perfectly ordered crystals, without zero-point energy, spin–orbit coupling or a Hubbard U. VASP gives the energies, forces and stresses, and our own optimiser moves the atoms and the cell, with the stress corrected for the finite cutoff."}, "values": {"volume_Å3_per_atom": 16.82, "density_g_per_cm3": 8.43, "formation_energy_eV_per_atom": -0.487, "band_gap_eV": 0.47, "least_direct_gap_eV": 0.59, "magnetic_order": "none"}, "structure": {"cell": {"a": 19.905, "b": 3.59, "c": 5.649}, "sites": [["Ir", "4c", 0.0772, 0.25, 0.0745], ["Ir", "4c", 0.3043, 0.25, 0.0626], ["S", "4c", 0.1226, 0.25, 0.4567], ["S", "4c", 0.2629, 0.25, 0.6831], ["S", "4c", 0.3597, 0.25, 0.4377], ["S", "4c", 0.4917, 0.25, 0.7262]], "relaxed_in": "vdW-DF3-opt2", "starting_structure": "a measured one from the Crystallography Open Database", "before_relaxation": {"space_group": "Pnma", "cell": {"a": 19.791, "b": 3.567, "c": 5.624}, "sites": [["Ir", "4c", 0.0769, 0.25, 0.076], ["Ir", "4c", 0.3038, 0.25, 0.0599], ["S", "4c", 0.1247, 0.25, 0.4531], ["S", "4c", 0.2631, 0.25, 0.672], ["S", "4c", 0.3585, 0.25, 0.4388], ["S", "4c", 0.4908, 0.25, 0.727]]}}, "measured": ["Measured at an unlisted temperature: a = 19.791 Å, b = 3.567 Å and c = 5.624 Å (Jobic et al., Journal of Solid State Chemistry 89, 315, 1990; COD 1538595). The relaxed volume is 1.7% larger. In the measured cell, the relaxed fractional coordinates put every atom within 0.07 Å of its measured place."], "notes_on_the_results": {"notes": ["Relaxed IrS₂: space group Pnma, 24 atoms in the primitive cell, 16.82 Å³ per atom, 8.43 g/cm³", "Neighbours: Ir1 has 6 S at 2.32 to 2.42 Å [IrS₆ octahedron, angles 81 to 101°]. Ir2 has 6 S (1 at 2.30, 2 at 2.34 and 3 at 2.39 Å) [IrS₆ octahedron, angles 81 to 100°]. S1 has 3 Ir (1 at 2.34 and 2 at 2.39 Å). S2 has 3 Ir (1 at 2.30 and 2 at 2.34 Å) and 1 S at 2.37 Å. S3 has 3 Ir (2 at 2.32 and 1 at 2.39 Å) and 1 S at 2.37 Å. S4 has 3 Ir (1 at 2.40 and 2 at 2.42 Å). The shortest Ir–Ir distance is 3.59 Å.", "Formation energy: −0.487 eV per atom, from fcc Ir (space group Fm-3m) and orthorhombic S₈ (space group Fddd).", "Magnetism: no moments survive from a start with parallel spins.", "Band gap (vdW-DF3-opt2): 0.47 eV, indirect, from a point near k = (0, 0.15, 0.17) to a point near k = (0, 0, 0.11). At their nearest, the two edges' k-points lie 0.27 Å⁻¹ apart. The least direct gap is 0.59 eV, at a point near k = (0, 0, 0.11). Here k is in the reciprocal axes of the conventional cell."]}, "run_times": {"this_calculation": ["VASP, vdW-DF3-opt2 single point, 3 runs (24 atoms): from 1.7 min (18 k-points, spin-polarised, light settings) to 4.0 min (48 k-points) on 32 vCPUs (AMD EPYC), summing to 9.1 min.", "The learned potential PET-OMat, finite-difference Hessian to precondition DFT's relaxation (24 atoms): 10 s on 4 vCPUs (AMD EPYC).", "VASP, vdW-DF3-opt2 relaxation (24 atoms, 24 k-points, 5 steps): 6.2 min on 32 vCPUs (AMD EPYC).", "VASP, vdW-DF3-opt2 single point with band energies (24 atoms, 48 k-points, bands at 128 k-points): 8.9 min on 32 vCPUs (AMD EPYC).", "Together these used 13 vCPU-hours."]}}